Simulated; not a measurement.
{"formula": "HfB12", "space_group": "Fm-3m", "property": "orbital make-up of the electronic states", "method": {"name": "r²SCAN, with Löwdin's projections of the states", "program": "our DFT code", "known_error": "In our tests on 61 crystals, our DFT code and VASP agreed within 0.05 eV on a centre and 1 point on a share nine times in ten, but another choice of orbitals often changes a share by 10 to 60% of itself, and typically moves a centre by 0.1 eV, or by 0.3 for an early metal's d and 0.7 for a metal's p."}, "notes": ["Our DFT code projects the states on free atoms' orbitals, made orthogonal by Löwdin's method, and our own script averages over energy, so counts and shares are approximate.", "A shell's centre is the mean energy of the middle 80% of its filled states, over all its element's atoms, and its marks are the means around their 10% and 90% points. Its count includes its share of the bonds, so a formally empty shell has one too.", "Energies are from the Fermi level, and states are counted down to −17 eV. A shell may have gaps between its marks, so its centre is a mean and needn't be a level. Weight in a distant band can pull a mark far out, and the centre too.", "Densities of states are of both spins, and are converged to about 5%, except beside narrow peaks and in dips. Those at the Fermi level are averaged over about 0.1 eV, so beside a steep edge they take in its tail.", "The rest of the states lies in shells that aren't named, such as most elements' outer s, or in no orbital, as between the atoms. Most metals' empty p shells aren't projected on, so their neighbours' counts and shares take in part of that weight.", "These states are calculated without spin–orbit coupling, which would split Hf 5d."], "structure": {"cell": {"a": 7.373}, "sites": [["Hf", "4a", 0, 0, 0], ["B", "48i", 0.5, 0.1698, 0.1698]], "relaxed_in": "r²SCAN", "starting_structure": "a calculated one from the Materials Project"}, "values": {"filled_shells": {"Hf 5d": {"electrons_per_atom": 2.6, "centre_eV": -4.61, "lower_mark_eV": -10.6, "upper_mark_eV": -0.9}, "B 2p": {"electrons_per_atom": 2.4, "centre_eV": -5.91, "lower_mark_eV": -11.9, "upper_mark_eV": -2.3}}, "states_at_the_fermi_level_per_eV_per_atom": 0.095, "mean_states_per_eV_per_atom_in_ranges_from_the_fermi_level": {"−1.5 to 0 eV": 0.076, "−0.3 to 0 eV": 0.09, "0 to 0.3 eV": 0.1, "0 to 1.5 eV": 0.11}, "shares_at_the_fermi_level_percent": {"B 2p": 69, "Hf 5d": 26, "the rest": 5}, "states_at_the_fermi_level_per_eV_per_atom_of_its_element": {"Hf 5d": 0.32, "B 2p": 0.071}}, "ground_state": {"method": "r²SCAN", "program": "our DFT code", "energy_above_hull_meV_per_atom": 52, "magnetic_order": "none"}, "notes_on_the_results": {"notes": ["Within 1.5 eV of the Fermi level the density of states, per eV and atom and averaged over about 0.1 eV, is highest (0.14) at the upper end of that range. Within 1.5 eV of the Fermi level it is lowest (0.060) at −1.40 eV."]}, "run_times": {"this_property": ["Our DFT code, r²SCAN single point with density of states (13 atoms, 8×8×8 k-mesh, 16×16×16 k-mesh for the density of states): 7 s on 16 vCPUs (AMD EPYC)."]}}